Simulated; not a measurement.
{"formula": "CdSnGeAsP", "space_group": "P1", "property": "Seebeck coefficient against doping and temperature", "of": {"carriers": "electrons"}, "method": {"name": "Boltzmann equation at a constant relaxation time, on HSE06's bands with spin–orbit coupling, as our own script fitted them to its levels and r²SCAN's", "program": "The DFT code and BoltzTraP2 26.3.1", "known_error": "In our tests on five undoped semimetals at 300 K, it had the wrong sign in two, and missed the measured coefficients by 8 to 79 μV/K, while it gave another, Fe₂VAl, a false gap of about 1 eV. In later tests with the DFT code on ScAs and WSi₂, whose bands overlap by over 1 eV, it had the right signs, and missed their small coefficients by up to 7 μV/K. Our only test on a doped crystal whose bands overlap by over 0.1 eV in r²SCAN was Cu₃SbSe₄, which is really a semiconductor, and there it missed measured coefficients by up to 370 μV/K."}, "notes": ["BoltzTraP2 interpolated the bands from 717 k-points that symmetry leaves distinct, and misses further points near the edges by about 1 meV.", "The undoped values hang on the gap, and the coefficient above all on the assumption that electrons and holes have the same relaxation time.", "Each mass is that of one parabolic band with as many electrons and the same conductivity or Seebeck coefficient. Those are of the electrons alone, and count the undoped crystal's own among them.", "The values without an axis are for grains of all orientations side by side. In so low a symmetry the axes are the conductivity's principal ones, which are found anew at each doping and temperature.", "While one sign of carrier conducts, the coefficient depends on how the relaxation time changes with energy, and not on its length. The second set of values has scattering in proportion to the density of states, which in doped crystals missed measurements by more, nearly always falling short, and sometimes had the wrong sign.", "Doping only moves the Fermi level in the static crystal's bands, which is crude at 10²¹ per cm³. Phonon drag and polarons are left out, and whether the crystal can be so doped or so heated isn't calculated."], "caution": "Some of these results are doubtful; see the notes after them.", "values": {"net_doping_per_cm3": [1e+18, 1e+19, 1e+20, 1e+21], "seebeck_coefficient_microvolt_per_K": {"300 K": [-83, -168, -80, -28], "600 K": [-64, -113, -146, -56], "900 K": [-51, -75, -165, -83]}, "seebeck_coefficient_with_scattering_by_density_of_states_microvolt_per_K": {"300 K": [-86, -112, -28, -11], "600 K": [-40, -65, -63, -24], "900 K": [-20, -31, -71, -36]}, "seebeck_coefficient_by_axis_microvolt_per_K": {"best conducting": {"300 K": [-38, -161, -75, -31], "600 K": [-12, -69, -136, -61], "900 K": [3, -21, -184, -87]}, "second": {"300 K": [-136, -181, -83, -32], "600 K": [-124, -164, -148, -65], "900 K": [-109, -132, -137, -95]}, "third": {"300 K": [-102, -163, -86, -18], "600 K": [-88, -123, -157, -40], "900 K": [-71, -91, -178, -65]}}, "conductivity_over_relaxation_time_1e18_per_ohm_m_s": {"300 K": [0.6, 1.2, 9.7, 67], "600 K": [2.4, 2.7, 9.3, 66], "900 K": [5.3, 5.4, 9.8, 64]}, "conductivity_over_relaxation_time_by_axis_1e18_per_ohm_m_s": {"best conducting": {"300 K": [0.85, 1.6, 12, 91], "600 K": [3.3, 3.5, 11, 89], "900 K": [6.9, 7.0, 11, 86]}, "second": {"300 K": [0.57, 1.3, 11, 56], "600 K": [2.3, 2.7, 11, 56], "900 K": [5.2, 5.5, 11, 55]}, "third": {"300 K": [0.39, 0.75, 6.5, 53], "600 K": [1.6, 1.8, 6.4, 52], "900 K": [3.7, 3.8, 7.1, 51]}}, "undoped_seebeck_coefficient_microvolt_per_K": {"300 K": -56, "600 K": -58, "900 K": -48}, "undoped_seebeck_coefficient_with_scattering_by_density_of_states_microvolt_per_K": {"300 K": -73, "600 K": -37, "900 K": -19}, "undoped_seebeck_coefficient_by_axis_microvolt_per_K": {"best conducting": {"300 K": -4, "600 K": -5, "900 K": 5}, "second": {"300 K": -112, "600 K": -118, "900 K": -106}, "third": {"300 K": -92, "600 K": -84, "900 K": -69}}, "undoped_conductivity_over_relaxation_time_1e18_per_ohm_m_s": {"300 K": 0.58, "600 K": 2.4, "900 K": 5.3}, "undoped_conductivity_over_relaxation_time_by_axis_1e18_per_ohm_m_s": {"best conducting": {"300 K": 0.84, "600 K": 3.3, "900 K": 6.9}, "second": {"300 K": 0.53, "600 K": 2.2, "900 K": 5.2}, "third": {"300 K": 0.37, "600 K": 1.6, "900 K": 3.7}}, "undoped_carriers_of_each_sign_per_cm3": {"300 K": 3.3e+18, "600 K": 1.5e+19, "900 K": 3.5e+19}, "fermi_level_above_the_conduction_band_bottom_eV": {"300 K": [0.0, 0.03, 0.16, 0.45], "600 K": [0.0, 0.01, 0.13, 0.44], "900 K": [-0.01, 0.0, 0.1, 0.43]}, "conductivity_mass_in_electron_masses": {"300 K": [0.27, 0.27, 0.29, 0.42], "600 K": [0.29, 0.29, 0.31, 0.43], "900 K": [0.32, 0.32, 0.34, 0.44]}, "seebeck_mass_in_electron_masses": {"300 K": [0.44, 0.46, 0.6, 0.92], "600 K": [0.57, 0.57, 0.67, 0.95], "900 K": [0.69, 0.69, 0.74, 0.97]}, "highest_power_factor_over_relaxation_time_1e10_W_per_m_K2_s": {"300 K": 7.4, "600 K": 25, "900 K": 47}, "doping_at_that_power_factor_per_cm3": {"300 K": 4e+20, "600 K": 4e+20, "900 K": 6e+20}, "seebeck_coefficient_at_that_power_factor_microvolt_per_K": {"300 K": -49, "600 K": -90, "900 K": -108}, "with_a_coefficient_of_at_least_100_microvolt_per_K": {"highest_power_factor_over_relaxation_time_1e10_W_per_m_K2_s": {"300 K": 5.9, "600 K": 24}, "doping_at_that_power_factor_per_cm3": {"300 K": 6e+19, "600 K": 3e+20}, "seebeck_coefficient_at_that_power_factor_microvolt_per_K": {"300 K": -100, "600 K": -101}}, "gap_of_these_bands_eV": 0.04}, "structure": {"cell": {"a": 3.906, "b": 5.083, "c": 6.59, "alpha": 112.63, "beta": 90.16, "gamma": 91.12}, "sites": [["Cd", "1a", 0, 0, 0], ["Sn", "1a", 0.7587, 0.5155, 0.3243], ["Ge", "1a", 0.255, 0.2262, 0.7184], ["As", "1a", 0.2666, 0.8696, 0.3354], ["P", "1a", 0.7656, 0.5148, 0.7161]], "relaxed_in": "r²SCAN", "starting_structure": "a calculated one from the Alexandria database"}, "ground_state": {"method": "r²SCAN", "program": "dft", "energy_above_hull_meV_per_atom": 99, "magnetic_order": "none"}, "notes_on_the_results": {"notes": ["The bands are r²SCAN's, corrected by a fit to HSE06's own levels at 71 k-points. Near the edges the fit misses a point that is left out of it by about 4 meV, on average.", "The bands have a gap of 0.04 eV, against an overlap of 0.13 eV in r²SCAN with spin–orbit coupling. A narrow gap or an overlap can change much with the method, and these results with it.", "Within 0.3 eV of their bottom, the conduction bands have minima at a point near k = (−0.49, 0.13, 0.38) (2 valleys, in one spin–orbit branch), at a point near k = (−0.49, 0.13, 0.38) (2 valleys, in one spin–orbit branch, 0.02 eV higher), at a point near k = (0, 0.35, −0.2) (2 valleys, 0.10 eV higher), at a point near k = (0.44, −0.01, 0) (2 valleys, in one spin–orbit branch, 0.24 eV higher) and further off at other points. Here k is in the reciprocal axes of the conventional cell. Valleys with a barrier of under 15 meV between them count as one. Where the coupling parts the spins, a valley that is named for a point may lie beside it.", "If the real crystal has a gap, even HSE06 may leave it too narrow or closed, since the structure was relaxed without one, which can move the bonds that set it.", "The undoped crystal's own electrons and holes change the coefficient by 10 μV/K or more up to 10¹⁹ per cm³ at 300 K, up to 10¹⁹ at 600 K and up to 10²⁰ at 900 K, and the second set's often at heavier doping and lower temperature too. Those values hang on the gap, and on giving electrons and holes the same relaxation time.", "The highest power factor is sought among the dopings of 10¹⁷ to 10²¹ per cm³ that give the coefficient the carriers' own sign, and leave the Fermi level within 0.5 eV of the gap. At 300 and 600 K its coefficient is under 100 μV/K in size, so the carriers' own conduction of heat would leave a poor thermoelectric.", "The remaining notes are on the crystal's structure and ground state.", "The ground state's bands, in r²SCAN, touch or overlap only slightly, and that functional can close a real gap."]}, "run_times": {"this_property": ["r²SCAN+SOC single point with band energies, 8 runs (5 atoms, 480 k-points): from 28 s (bands at 152 k-points) to 74 s (bands at 153 k-points) on 16 vCPUs, summing to 6.4 min.", "Gaussian-process model of a hybrid's correction to the bands, 3 runs: 2 s each on 4 vCPUs (AMD EPYC), summing to 6 s.", "HSE06+SOC single point with band energies, 2 runs (5 atoms, 48 k-points, light settings): 3.3 min (bands at 25 k-points) and 3.7 min (bands at 20 k-points) on 16 vCPUs (Intel Xeon).", "BoltzTraP2, band interpolation and Boltzmann transport (5 atoms, 8 bands, 717 irreducible k-points): 19 s on 4 vCPUs (AMD EPYC).", "BoltzTraP2, band interpolation and search for valleys (5 atoms, 8 bands, 717 irreducible k-points): 15 s on 4 vCPUs (AMD EPYC).", "Together these used 3.6 vCPU-hours."]}}